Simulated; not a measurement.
{"formula": "SrAgZn2F8", "space_group": "I-4", "property": "band gap", "method": {"name": "HSE06, without phonons or spin–orbit coupling", "program": "dft", "known_error": "We have no test on such magnets, and in our tests on 44 magnetic insulators of 3d metals HSE06 missed the measured gap by 0.7 eV on average."}, "notes": ["Coordinates of k are in the reciprocal axes of the conventional cell.", "The remaining notes are on the crystal's structure and ground state.", "r²SCAN can choose the wrong magnetic order, or give one to a crystal that really has none."], "caution": "The crystal's structure or ground state is in some doubt; see the notes after the results.", "values": {"band_gap_eV": 2.3, "gap_type": "direct", "valence_top_at": "zone-boundary point k = (0.5, 0.5, 0.5)", "conduction_bottom_at": "zone-boundary point k = (0.5, 0.5, 0.5)", "least_direct_gap_eV": 2.3, "sizes_of_the_largest_moments_within_atomic_spheres_μB": {"Ag": 0.68}}, "structure": {"cell": {"a": 5.318, "c": 11.334}, "sites": [["Ag", "2a", 0, 0, 0], ["Sr", "2c", 0, 0.5, 0.25], ["Zn", "2b", 0, 0, 0.5], ["Zn", "2d", 0, 0.5, 0.75], ["F", "8g", 0.1917, 0.2663, 0.8404], ["F", "8g", 0.1932, 0.7367, 0.4229]], "relaxed_in": "r²SCAN", "starting_structure": "a calculated one from the Alexandria database"}, "ground_state": {"method": "r²SCAN", "program": "dft", "energy_above_hull_meV_per_atom": 92, "band_gap_eV": 0.55, "magnetic_order": "ferromagnetic", "kind_of_order_is_decided_in_this_method": false}, "notes_on_the_results": {"notes": ["Both edges belong to the minority spin.", "The valence bands are as high at a point near k = (0.44, 0.27, 0), to within 0.01 eV.", "The conduction bands are as low at the zone-boundary point k = (0.5, 0.5, 0), to within 0.01 eV.", "The remaining notes are on the crystal's structure and ground state.", "The magnetic order is undecided, since the lowest states are too close to rank with confidence.", "The gap depends on the order: in r²SCAN and on the same k-points, another state, with opposed spins and no net moment, has a gap that is 0.08 eV wider."]}, "run_times": {"this_property": ["HSE06 single point with band energies (12 atoms, 4×4×4 k-mesh, bands at 1 k-point, spin-polarised): 33 s on 16 vCPUs (AMD EPYC)."]}}